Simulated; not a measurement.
{"formula": "BaIrAl3", "space_group": "Pm-3m", "property": "plasma frequency and Fermi velocity", "method": {"name": "r²SCAN", "program": "The DFT code and BoltzTraP2 26.3.1", "known_error": "In our tests on 28 metals, its plasma frequencies missed the measured ones by 13% in the median and were mostly too high, most of all in the magnets Fe and FeSn, at 1.7 and 2.6 times the measured."}, "notes": ["BoltzTraP2 interpolated the bands from 182 irreducible k-points. The sums over the Fermi surface are at 300 K, without spin–orbit coupling. The plasma frequency is Drude's, unscreened. All electrons are taken to have one mean free path λ, which isn't calculated. Correlations that make electrons heavier are left out."], "caution": "The crystal's structure or ground state is in some doubt; see the notes after the results.", "structure": {"cell": {"a": 4.834}, "sites": [["Ba", "1a", 0, 0, 0], ["Ir", "1b", 0.5, 0.5, 0.5], ["Al", "3c", 0, 0.5, 0.5]], "relaxed_in": "r²SCAN", "starting_structure": "a calculated one from the Alexandria database"}, "values": {"plasma_frequency_eV": 2.61, "rms_fermi_velocity_1e5_m_per_s": 5.9, "resistivity_times_mean_free_path_1e-16_ohm_m2": 43.5}, "ground_state": {"method": "r²SCAN", "program": "dft", "energy_above_hull_meV_per_atom": 100, "magnetic_order": "none"}, "notes_on_the_results": {"notes": ["On their own k-mesh, these sums have 0.17 states per eV and atom at the Fermi level.", "The remaining notes are on the crystal's structure and ground state.", "Another structure of this formula, one from OQMD in space group Imma, lies 94 meV per atom below the crystal."]}, "run_times": {"this_property": ["r²SCAN single point with band energies, 5 runs (5 atoms, 500 k-points): from 9 s (bands at 40 k-points) to 20 s (bands at 320 k-points) on 4 vCPUs (Intel Xeon), summing to 70 s.", "BoltzTraP2, band interpolation and Boltzmann transport, 3 runs (5 atoms, 3 bands): from 3 s (40 irreducible k-points) to 3 s (182 irreducible k-points) on 4 vCPUs (AMD EPYC), summing to 9 s.", "Together these used 5.3 vCPU-minutes."]}}